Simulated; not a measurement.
{"material": "amorphous Zr₆₈Al₁₆Si₁₆ oxide", "family": "amorphous high-κ oxides", "design": {"base": "Zr", "second": "Si", "second_percent": 16, "third": "Al", "third_percent": 16, "fourth": null, "fourth_percent": 0, "nitrogen": 0}, "nominal_atomic_percent": {"Al": 5.48, "O": 65.75, "Si": 5.48, "Zr": 23.29}, "method": "One cell of this glass, which learned potentials quenched from the melt and DFT then relaxed. One cell's values scatter about the glass's. Springs kept the hot anions from pairing. So fast a quench leaves more disorder than a real glass has, and the composition may really crystallise or unmix. VASP then calculated the cells in r²SCAN+rVV10 at one k-point, without spin. A cell counts as relaxed if no force is over 0.15 eV/Å. A learned potential proposes how the ions follow a strain or a field, and directions in which it slides are pinned. That can leave one cell's modulus a fifth too high. The moduli are Voigt's averages, an upper bound. Neighbours are counted within 1.32 times the cation's usual distance to its three nearest anions, and their means are over the cations. The mean bond length averages each kind of bond's median. The formation energy is from the elements' crystals and molecules, whose runs had their own cutoff and k-meshes, with no correction. The electrons' responses are plain r²SCAN's. The spectrum is of independent electrons on a finer mesh, with the empty bands raised by HSE06's shift. Tauc's line is fitted where α is 30,000 to 200,000 per cm, and no gap is given where it ends well below the cells' lowest transitions. The index is at 633 nm, from ε∞ in a finite field, with that spectrum's dispersion.", "check_against_measurements": {"summary": "Against measurements on dense films and bulk glasses of oxides and oxynitrides, this method's mean error, and its root-mean-square error in a change, were: density 1% low and 5% (45 cases); Young's modulus 18% low and 21% (29 cases); index 1% high and 3% (34 cases); dielectric constant κ 3% low and 37% (76 cases); Tauc gap 13% low and 23% (31 cases, and 1 with no value). Over amorphous materials of all sorts, they were 1% high and 2% for 50 bond lengths, and 1% high and 13% for 53 coordination numbers. No formation energy or thermal conductivity was compared.", "properties": {"density": {"bar": "met", "least_change_taken_as_resolved": "12%"}, "Young's modulus": {"bar": "missed, with an error in a change of 21% (23% among films), against a bar of 11% and 64% for predicting no change", "least_change_taken_as_resolved": "26%"}, "refractive index": {"bar": "missed, with an error in a change of 4.1% among films, against a bar of 3.5% and 19% for predicting no change", "least_change_taken_as_resolved": "7%"}, "dielectric constant κ": {"bar": "missed, with an error in a change of 37% (45% among films), against a bar of 15% and 90% for predicting no change", "least_change_taken_as_resolved": "57%"}, "Tauc gap": {"bar": "missed, with an error in a change of 23%, against a bar of 9% and 39% for predicting no change", "least_change_taken_as_resolved": "26%"}, "mean bond length": {"bar": "missed, with an error in a change of 2.7% among films, against a bar of 2% and 22% for predicting no change", "least_change_taken_as_resolved": "4%"}, "mean coordination number": {"bar": "missed, with an error in a change of 13% (15% among films), against a bar of 10% and 69% for predicting no change", "least_change_taken_as_resolved": "17%"}}}, "known_limit": "In the comparison with measurements, five of nine films with much La or Zr had a calculated κ of 1.6 to 1.8 times the measured one, though two of LaLuO₃ had a third too little. So a rise in κ that comes from adding either may not be real.", "atoms_in_the_cell": {"Al": 6, "O": 65, "Si": 5, "Zr": 23}, "density_g_per_cm3": 4.833, "youngs_modulus_gpa": 155.812, "mean_coordination": 5.912, "mean_bond_length_angstrom": 2.044, "formation_energy_ev_per_atom": -3.488, "static_dielectric_constant": 17.754, "refractive_index": 2.042, "tauc_gap_ev": 5.181, "bulk_modulus_gpa": 129.594, "shear_modulus_gpa": 59.945, "electronic_dielectric_constant": 4.049, "hse06_gap_between_levels_at_gamma_ev": 4.976, "failures": [], "structure_from_the_learned_potential": {"cubic_cell_side_angstrom": 10.587, "positions_angstrom": {"Al": [[3.844, 7.882, 5.067], [3.206, 6.17, 2.383], [6.945, 2.22, 2.205], [6.0, 6.206, 6.401], [7.791, 6.426, 10.558], [7.022, 9.328, 0.813]], "O": [[8.066, 10.339, 10.175], [5.446, 7.167, 4.928], [4.328, 5.418, 6.367], [4.361, 9.544, 4.993], [4.845, 9.778, 7.814], [5.887, 9.144, 9.913], [0.551, 8.079, 4.613], [5.447, 7.14, 7.928], [2.258, 7.098, 1.24], [3.016, 2.436, 6.378], [3.085, 10.055, 10.467], [0.63, 7.893, 9.189], [2.123, 4.756, 2.152], [7.338, 7.596, 1.139], [6.927, 9.382, 4.534], [2.914, 6.83, 3.973], [5.756, 1.024, 1.773], [7.129, 5.559, 3.495], [9.976, 8.142, 7.039], [7.687, 6.752, 6.103], [6.267, 3.765, 1.85], [9.976, 1.557, 2.92], [0.058, 5.644, 3.464], [0.59, 5.15, 9.969], [10.161, 5.696, 6.175], [6.865, 5.015, 10.072], [2.162, 0.057, 7.448], [5.801, 9.134, 2.193], [8.184, 2.259, 0.996], [3.486, 7.781, 9.266], [6.79, 4.392, 6.672], [5.557, 1.506, 7.1], [5.116, 4.056, 4.235], [3.956, 3.078, 0.903], [0.911, 2.969, 7.67], [3.565, 10.563, 2.633], [8.552, 9.935, 1.995], [8.983, 5.462, 0.867], [8.701, 7.19, 9.235], [0.485, 2.109, 5.233], [2.13, 1.877, 10.249], [2.51, 7.982, 6.259], [1.969, 10.578, 4.779], [8.635, 7.582, 3.832], [10.273, 10.565, 7.663], [4.608, 3.883, 8.222], [5.21, 1.479, 9.889], [3.522, 5.042, 10.079], [7.703, 9.656, 7.616], [9.99, 2.036, 9.843], [9.198, 3.639, 4.192], [8.44, 2.351, 6.594], [4.953, 6.025, 2.329], [1.002, 10.119, 2.288], [7.261, 2.694, 8.898], [0.111, 3.61, 1.31], [8.996, 4.447, 8.33], [9.595, 10.115, 5.017], [1.672, 4.243, 5.119], [1.719, 5.836, 7.481], [7.254, 1.556, 3.806], [2.02, 1.958, 2.802], [10.43, 7.895, 1.394], [0.222, 10.207, 10.251], [4.681, 1.511, 4.796]], "Si": [[1.495, 2.979, 6.165], [4.892, 8.468, 8.8], [2.096, 0.383, 3.207], [7.863, 3.494, 7.571], [5.786, 4.775, 2.992]], "Zr": [[3.869, 1.028, 0.809], [9.033, 1.608, 4.815], [0.924, 1.235, 8.72], [8.876, 5.573, 4.623], [10.043, 8.914, 3.085], [6.622, 7.649, 3.241], [8.973, 3.708, 10.359], [8.207, 8.706, 5.948], [6.436, 0.487, 8.634], [4.889, 3.317, 6.097], [3.578, 5.873, 8.236], [0.582, 3.344, 3.323], [2.121, 3.78, 0.289], [3.869, 0.384, 6.345], [1.419, 6.331, 5.383], [0.865, 9.509, 6.205], [9.656, 0.799, 1.024], [9.446, 9.17, 8.944], [5.354, 3.643, 10.028], [0.307, 5.956, 1.413], [10.362, 6.166, 8.235], [1.757, 8.669, 0.078], [5.554, 0.115, 3.649]]}}, "structure_relaxed_by_dft": {"cubic_cell_side_angstrom": 10.574, "positions_angstrom": {"Al": [[3.868, 7.852, 5.064], [3.219, 6.156, 2.367], [6.963, 2.13, 2.13], [5.994, 6.201, 6.42], [7.765, 6.47, 10.569], [6.918, 9.466, 0.884]], "O": [[8.052, 10.366, 10.167], [5.474, 7.142, 4.933], [4.306, 5.443, 6.378], [4.377, 9.513, 4.961], [4.833, 9.773, 7.796], [5.837, 9.212, 9.926], [0.565, 8.071, 4.599], [5.443, 7.153, 7.945], [2.253, 7.1, 1.255], [3.011, 2.409, 6.336], [3.039, 10.054, 10.364], [0.616, 7.894, 9.17], [2.128, 4.758, 2.16], [7.328, 7.692, 1.124], [6.949, 9.365, 4.501], [2.942, 6.804, 3.965], [5.957, 0.776, 1.6], [7.141, 5.505, 3.437], [9.955, 8.126, 7.028], [7.688, 6.72, 6.107], [6.204, 3.653, 1.841], [9.951, 1.56, 2.931], [0.059, 5.627, 3.466], [0.556, 5.14, 9.962], [10.16, 5.695, 6.157], [6.813, 5.069, 10.099], [2.163, 0.06, 7.422], [5.648, 9.016, 2.246], [8.229, 2.306, 0.986], [3.48, 7.768, 9.285], [6.763, 4.397, 6.678], [5.547, 1.52, 7.077], [5.093, 4.072, 4.238], [3.952, 3.021, 0.924], [0.953, 2.947, 7.702], [3.589, 0.075, 2.589], [8.518, 9.962, 2.022], [8.958, 5.493, 0.887], [8.68, 7.189, 9.226], [0.45, 2.081, 5.265], [2.121, 1.841, 10.29], [2.528, 7.979, 6.246], [1.999, 10.565, 4.767], [8.639, 7.559, 3.826], [10.252, 10.543, 7.672], [4.577, 3.886, 8.212], [5.203, 1.517, 9.818], [3.505, 5.019, 10.095], [7.681, 9.639, 7.604], [10.019, 2.05, 9.843], [9.165, 3.625, 4.212], [8.392, 2.334, 6.59], [4.962, 5.974, 2.286], [1.016, 10.134, 2.283], [7.255, 2.722, 8.906], [0.114, 3.627, 1.321], [8.979, 4.457, 8.306], [9.591, 10.089, 5.025], [1.651, 4.224, 5.134], [1.71, 5.85, 7.479], [7.218, 1.536, 3.76], [1.994, 2.005, 2.856], [10.418, 7.908, 1.39], [0.212, 10.185, 10.246], [4.704, 1.492, 4.769]], "Si": [[1.481, 2.952, 6.175], [4.872, 8.485, 8.81], [2.11, 0.421, 3.199], [7.843, 3.498, 7.565], [5.783, 4.72, 2.966]], "Zr": [[3.908, 0.984, 0.711], [8.991, 1.59, 4.8], [0.958, 1.186, 8.734], [8.864, 5.558, 4.62], [10.029, 8.921, 3.087], [6.621, 7.599, 3.204], [9.019, 3.739, 10.34], [8.192, 8.675, 5.939], [6.451, 0.505, 8.599], [4.868, 3.309, 6.087], [3.563, 5.876, 8.246], [0.559, 3.351, 3.35], [2.118, 3.747, 0.334], [3.869, 0.372, 6.305], [1.438, 6.322, 5.373], [0.859, 9.5, 6.198], [9.656, 0.811, 1.015], [9.4, 9.164, 8.954], [5.342, 3.671, 10.023], [0.307, 5.958, 1.419], [10.335, 6.17, 8.205], [1.737, 8.648, 0.074], [5.566, 0.076, 3.627]]}}, "run_times": ["melt and quench on the learned potential PET-MAD-S 1.6 (with VASP's single points, to correct its pressure), 6 runs (97 to 102 atoms): 2,899 to 5,816 s each on 4 vCPUs (AMD EPYC, Intel Xeon).", "r²SCAN+rVV10 relaxation in VASP, 6 runs (97 to 102 atoms): 239 to 868 s each on 16 vCPUs (AMD EPYC).", "r²SCAN response to a field in VASP, 4 runs (97 to 99 atoms): 1,070 to 2,186 s each on 16 vCPUs (AMD EPYC, Intel Xeon).", "r²SCAN+rVV10 force constants in VASP, 4 runs (97 to 99 atoms): 388 to 726 s each on 16 vCPUs (AMD EPYC, Intel Xeon).", "r²SCAN+rVV10 elastic constants in VASP, 6 runs (97 to 102 atoms): 766 to 1,195 s each on 16 vCPUs (AMD EPYC, Intel Xeon).", "HSE06 levels in VASP, 4 runs (97 to 99 atoms): 115 to 248 s each on 16 vCPUs (AMD EPYC, Intel Xeon).", "r²SCAN optical spectrum in VASP, 4 runs (97 to 99 atoms): 705 to 1,226 s each on 16 vCPUs (AMD EPYC, Intel Xeon)."]}